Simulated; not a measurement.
{"material": "amorphous Fe₃₈Co₂₇B₂₄Sc₁₁", "nominal_atomic_percent": {"B": 24.0, "Co": 27.0, "Fe": 38.0, "Sc": 11.0}, "how_its_cells_were_made": "The learned potential PET-OMat-S 1.0 cooled 4 melts of about 100 atoms (starting temperature 2600 to 3300 K) at 72 to 89 K/ps, with its pressure corrected to DFT's, to 45% of their starting temperature, and then to 300 K in a few ps. VASP, in r²SCAN at one k-point, with collinear spin from a ferromagnetic start, then relaxed each glass's atoms and volume at 0 K. So fast a quench leaves more disorder than a real glass has, and the composition may really crystallise or unmix.", "cell": "Number 3 of 4. One cell's values scatter about the glass's.", "atoms_in_the_cell": {"B": 24, "Co": 27, "Fe": 38, "Sc": 11}, "structure": {"method": "A learned potential's quench, relaxed in r²SCAN by VASP.", "cubic_cell_side_angstrom": 10.37, "positions_angstrom": {"B": [[1.46, 0.8, 2.36], [2.26, 6.81, 9.87], [1.94, 8.55, 9.69], [0.89, 2.26, 3.12], [6.19, 3.32, 6.66], [4.7, 9.19, 0.89], [10.29, 9.38, 5.65], [5.5, 0.09, 5.61], [5.55, 4.39, 9.47], [6.58, 4.36, 8.04], [5.2, 2.5, 2.32], [8.3, 1.04, 8.45], [2.04, 7.02, 2.77], [0.3, 8.96, 9.28], [5.69, 5.46, 0.47], [7.49, 8.33, 1.3], [0.27, 6.85, 2.86], [6.89, 5.35, 1.61], [0.6, 2.18, 4.83], [10.31, 5.42, 1.89], [2.66, 3.89, 0.96], [0.38, 1.84, 10.09], [1.55, 9.54, 4.92], [6.36, 9.87, 4.19]], "Co": [[4.06, 7.91, 9.19], [1.89, 5.66, 1.24], [3.26, 5.93, 5.63], [3.48, 10.04, 9.86], [9.59, 5.55, 4.32], [5.84, 7.5, 0.79], [7.32, 7.94, 7.35], [5.01, 1.02, 3.69], [3.53, 10.06, 5.42], [9.9, 5.43, 10.27], [7.13, 5.27, 3.56], [6.29, 3.39, 0.81], [3.99, 3.15, 10.03], [10.24, 3.56, 6.08], [6.96, 2.91, 3.12], [9.7, 7.61, 6.48], [6.94, 0.27, 7.13], [6.13, 5.48, 6.36], [9.4, 8.28, 3.91], [3.04, 6.09, 7.91], [4.4, 4.27, 1.87], [4.82, 1.83, 6.4], [3.31, 1.7, 8.39], [7.82, 3.97, 5.37], [1.06, 5.61, 6.51], [2.36, 1.21, 4.25], [1.05, 0.69, 6.31]], "Fe": [[3.84, 5.56, 10.13], [3.0, 8.03, 4.31], [4.51, 10.15, 7.62], [1.13, 9.97, 0.66], [9.16, 1.26, 5.83], [5.92, 6.45, 8.66], [9.4, 0.22, 9.94], [8.06, 0.48, 3.37], [6.38, 9.94, 1.91], [0.62, 3.48, 1.34], [7.79, 6.75, 5.28], [3.03, 8.01, 1.18], [7.09, 8.1, 3.37], [9.28, 2.88, 3.73], [7.6, 4.87, 9.89], [1.24, 8.99, 2.85], [0.94, 7.22, 4.83], [8.99, 2.9, 9.92], [9.13, 9.33, 1.73], [8.0, 9.39, 5.46], [6.88, 1.72, 5.15], [10.21, 1.96, 8.03], [8.6, 6.66, 2.08], [9.97, 1.36, 1.65], [1.43, 0.39, 8.79], [4.79, 8.92, 3.16], [3.1, 2.45, 2.48], [0.52, 7.55, 0.78], [0.62, 6.87, 8.65], [9.42, 9.68, 7.68], [4.87, 1.13, 0.8], [8.08, 2.8, 7.36], [2.3, 1.72, 0.4], [4.44, 4.19, 7.67], [3.27, 10.27, 2.1], [7.61, 1.5, 1.15], [8.64, 4.11, 1.7], [0.0, 0.33, 3.95]], "Sc": [[2.03, 8.6, 7.12], [2.41, 2.96, 6.33], [1.45, 4.1, 9.07], [4.88, 3.77, 4.6], [5.19, 7.91, 5.95], [6.08, 2.09, 8.89], [8.91, 5.31, 7.54], [4.67, 6.36, 2.91], [1.66, 4.59, 3.73], [8.59, 7.58, 9.63], [6.51, 9.51, 9.49]]}}, "density": {"method": "The volume that VASP's r²SCAN gave after the learned potential's quench.", "known_error": "Against 31 measured amorphous metals it was 3% high on average, and its root-mean-square error in a change was 9%.", "g_per_cm3": 6.65}}